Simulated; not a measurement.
{"formula": "Rh10BP4", "space_group": "R-3m", "property": "optical response and colour of a metal", "method": {"name": "r²SCAN", "program": "dft", "known_error": "In our tests on 21 metals, its reflectance near 633 nm missed the measured one by 4 percentage points in the median, but by 19 to 28 in copper, TiN and AuAl₂, and in an earlier test by 38 in VN."}, "notes": ["The spectrum is that of independent particles, without local fields or spin–orbit coupling. The free electrons' damping isn't calculated, but taken as 0.1 eV. The transitions between bands are smeared by 0.1 eV, and their lifetimes, which would smooth peaks and dips, are left out.", "A reflectance is a flat surface's at normal incidence, and the colour is that of its mirror reflection in daylight. They and ε are means over polarisations. The film is free-standing and has that mean ε, and the sunlight is AM1.5G. The sphere is far smaller than the wavelength, and a value for a range is a mean over photon energy. The dip is the lowest clear local minimum from 390 to 750 nm, and its place is only rough.", "The lowest plasmon is taken as the first energy at which ε₁ rises through zero with an ε₂ under 2, or under 5 if that zero is sharp. The strongest peak of energy loss can lie far higher. Over 8 eV ε₁ often grazes zero, so the plasmon can be many eV wide, and another zero could have counted. Its energy hasn't been tested against measurement."], "values": {"unscreened_plasma_energy_of_free_electrons_eV": 5.52, "least_unscreened_plasma_energy_over_polarisations_eV": 4.56, "polarisation_of_plasmon_and_onset": "across c", "lowest_plasmon_eV": 22.15, "interband_onset_eV": null, "reflectance_percent": {"450 nm": 52, "550 nm": 49, "633 nm": 51, "650 nm": 53}, "permittivity_at_633_nm": {"ε1": -2.9, "ε2": 13}, "dip_in_reflectance": {"wavelength_nm": 570, "reflectance_percent": 48}, "interband_ε2": {"0.5 eV": 91, "0.75 eV": 48, "1 eV": 30, "1.25 eV": 19, "1.5 eV": 13, "2 eV": 12, "3 eV": 8.6, "5 eV": 11}, "plasmonic_quality_−ε1/ε2_at_633_nm": 0.23, "colour_CIELAB": {"L*": 76, "a*": 1, "b*": -1, "C*": 2}, "sunlight_absorbed_by_an_opaque_piece_percent": 36, "daylight_through_a_10_nm_film_percent": 31, "width_of_hyperbolic_range_eV": 0.0, "absorption_of_a_small_sphere_in_water_um2_per_um3": {"400 to 700 nm": 21, "700 to 1350 nm": 5.5}, "mean_interband_ε2_from_800_to_2500_nm": 36}, "structure": {"cell": {"a": 3.902, "c": 46.186}, "sites": [["Rh", "6c", 0, 0, 0.0468], ["Rh", "6c", 0, 0, 0.1495], ["Rh", "6c", 0, 0, 0.2524], ["Rh", "6c", 0, 0, 0.347], ["Rh", "6c", 0, 0, 0.4485], ["B", "3a", 0, 0, 0], ["P", "6c", 0, 0, 0.201], ["P", "6c", 0, 0, 0.3967]], "relaxed_in": "r²SCAN", "starting_structure": "a calculated one, made by putting other elements into a structure from the Materials Project or the Crystallography Open Database and relaxing it with the learned potential PET-OMat"}, "ground_state": {"method": "r²SCAN", "program": "dft", "energy_above_hull_meV_per_atom": 38, "magnetic_order": "none"}, "notes_on_the_results": {"notes": ["The free electrons' plasma energy is 5.52 eV (5.9 across c and 4.6 along c). The plasmon is given for light polarised across c, where the crystal conducts best. That polarisation's ε₁ first rises through zero at 3.13 eV, but with an ε₂ of 8.0 that is too damped to count as a plasmon. The lowest zero that is sharp, or has little loss, is the plasmon at 22.15 eV.", "Up to 8 eV, the mean ε₂ of the transitions between bands has local peaks of 14 at 2.4 eV and 13 at 4.0 eV. For light polarised across c, the ε₂ of the transitions between bands is already over 1 at 0.3 eV, the lowest energy that is looked at, so no onset is given. A clear window, in which it stays under 1 just above the plasmon, is looked for only where the plasmon lies under 5 eV.", "At 633 nm, depending on the polarisation, it reflects 53% across c and 47% along c, a contrast of 6 points.", "Between 0.5 and 5 eV, a small sphere of it in water absorbs with its most prominent peak at 3.04 eV, where its cross-section for each volume is 34 μm² per μm³ and ε is −0.74 + 8.6i for the polarisation that absorbs most. By 5 eV that cross-section has risen further, to 43. The sphere's plasmon needs ε₁ near −3.5 and a small ε₂.", "From 2.09 eV to 2.49 eV, ε₁ is negative for one polarisation and positive for another, and that is the widest of several such stretches. But to count as hyperbolic it has to be larger in size than ε₂ in both, and no such range is 0.05 eV wide. Within that stretch it comes nearest at 2.35 eV, where ε is −1.1 + 15i across c and 0.33 + 15i along c."]}, "run_times": {"this_property": ["r²SCAN single point with independent-particle optics (15 atoms, 361 k-points, 214 bands, k·p interpolation between the k-points): 2.4 min on 4 vCPUs (AMD EPYC)."]}}